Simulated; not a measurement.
{"series": "Core levels after adsorption of trimethylsilyl compounds, Me3SiX, on amorphous Al₂O₃ with 7.2 F per nm²", "what_changes": "the group X", "about": "These values are gathered from the members' own records, and the series may have further members that aren't given here. A pair of members is compared in the methods that have both. The methods disagree on it if two put it in opposite orders, each by more than any stated margin, and it's otherwise too close to tell if one is within that margin. Signs are counted likewise. A percentage is null where the mean size is within the margin. Agreement between methods doesn't show that they're right.", "quantities": [{"quantity": "Si 2p3/2 binding energy from the clean face's vacuum level, in eV", "methods_and_checks": ["Plane-wave PAW DFT in VASP 6.6.1, as the difference of total energies with and without a core hole, corrected on a surface for the hole's periodic images. Each functional takes the same structure, which r²SCAN+rVV10 in our DFT code relaxed, mostly from a learned potential's proposal. Each element's binding energies are tied to one measured line, so the functionals' agreement on their size shows little, and it's their changes between members that test them. The runs have a frozen core, and on our test molecules r²SCAN's 2p shifts of Al, Si, P and S were on average 6 to 7% larger than all-electron PySCF's, by up to 0.6 eV, and some metals' were off by as large a share or more. A small shift whose initial- and final-state parts nearly cancel can be off by a larger one. A member with unlike atoms of an element gives the sort that its note names. Unless the quantity names an element, that atom can be of another element from one member to the next, as the one that binds comes first. Outside metals each face has its own zero, its vacuum level, so a change of binding energy between faces includes that of their potentials, and spectra wouldn't show it as it stands. Members can differ in their site and coverage, and their own records have the known errors."], "members": [{"member": "SiHMe3", "note": "2p3/2 of Si in SiHMe3, bonded to H and 3 C; its sort is unchecked against measurements", "r²SCAN": 106.99, "HSE06": 107.04, "PBEsol": 106.93}, {"member": "SiMe3Cl", "note": "2p3/2 of Si in SiMe3Cl, bonded to 3 C and Cl; its sort is unchecked against measurements", "r²SCAN": 107.64, "HSE06": 107.71, "PBEsol": 107.57}, {"member": "SiMe3(NMe2)", "note": "2p3/2 of Si in SiMe3(NMe2), bonded to N and 3 C; its sort is unchecked against measurements", "r²SCAN": 107.34, "HSE06": 107.4, "PBEsol": 107.27}], "agreement": {"margin": 0.1, "all methods": {"on_each_member's_sign": {"agree": 3, "disagree": 0}, "on_each_pair's_order": {"agree": 3, "disagree": 0}}, "HSE06 against r²SCAN": {"on_each_member's_sign": {"agree": 3, "disagree": 0}, "on_each_pair's_order": {"agree": 3, "disagree": 0}, "mean_difference": 0.06, "mean_absolute_difference_as_percent_of_the_mean_size": 0.1, "mean_absolute_difference_in_changes_between_members_as_percent_of_their_mean_size": 3.1}, "PBEsol against r²SCAN": {"on_each_member's_sign": {"agree": 3, "disagree": 0}, "on_each_pair's_order": {"agree": 3, "disagree": 0}, "mean_difference": -0.0667, "mean_absolute_difference_as_percent_of_the_mean_size": 0.1, "mean_absolute_difference_in_changes_between_members_as_percent_of_their_mean_size": 1.5}}}, {"quantity": "shift of the named atom's line from the free molecule's, in eV", "methods_and_checks": ["Plane-wave PAW DFT in VASP 6.6.1, as the difference of total energies with and without a core hole, corrected on a surface for the hole's periodic images. Each functional takes the same structure, which r²SCAN+rVV10 in our DFT code relaxed, mostly from a learned potential's proposal. Each element's binding energies are tied to one measured line, so the functionals' agreement on their size shows little, and it's their changes between members that test them. The runs have a frozen core, and on our test molecules r²SCAN's 2p shifts of Al, Si, P and S were on average 6 to 7% larger than all-electron PySCF's, by up to 0.6 eV, and some metals' were off by as large a share or more. A small shift whose initial- and final-state parts nearly cancel can be off by a larger one. A member with unlike atoms of an element gives the sort that its note names. Unless the quantity names an element, that atom can be of another element from one member to the next, as the one that binds comes first. Outside metals each face has its own zero, its vacuum level, so a change of binding energy between faces includes that of their potentials, and spectra wouldn't show it as it stands. Members can differ in their site and coverage, and their own records have the known errors."], "members": [{"member": "SiHMe3", "note": "2p3/2 of Si in SiHMe3, bonded to H and 3 C; counted from free SiHMe3's Si bonded to H and 3 C; its sort is unchecked against measurements", "r²SCAN": 1.02, "HSE06": 1.06, "PBEsol": 0.94}, {"member": "SiMe3Cl", "note": "2p3/2 of Si in SiMe3Cl, bonded to 3 C and Cl; counted from free SiMe3Cl's Si bonded to 3 C and Cl; its sort is unchecked against measurements", "r²SCAN": 0.73, "HSE06": 0.76, "PBEsol": 0.67}, {"member": "SiMe3(NMe2)", "note": "2p3/2 of Si in SiMe3(NMe2), bonded to N and 3 C; counted from free SiMe3(NMe2)'s Si bonded to N and 3 C; its sort is unchecked against measurements", "r²SCAN": 1.49, "HSE06": 1.52, "PBEsol": 1.41}], "agreement": {"margin": 0.1, "all methods": {"on_each_member's_sign": {"agree": 3, "disagree": 0}, "on_each_pair's_order": {"agree": 3, "disagree": 0}}, "HSE06 against r²SCAN": {"on_each_member's_sign": {"agree": 3, "disagree": 0}, "on_each_pair's_order": {"agree": 3, "disagree": 0}, "mean_difference": 0.0333, "mean_absolute_difference_as_percent_of_the_mean_size": 3.1, "mean_absolute_difference_in_changes_between_members_as_percent_of_their_mean_size": 1.3}, "PBEsol against r²SCAN": {"on_each_member's_sign": {"agree": 3, "disagree": 0}, "on_each_pair's_order": {"agree": 3, "disagree": 0}, "mean_difference": -0.0733, "mean_absolute_difference_as_percent_of_the_mean_size": 6.8, "mean_absolute_difference_in_changes_between_members_as_percent_of_their_mean_size": 2.6}}}, {"quantity": "C 1s binding energy from the clean face's vacuum level, in eV", "methods_and_checks": ["Plane-wave PAW DFT in VASP 6.6.1, as the difference of total energies with and without a core hole, corrected on a surface for the hole's periodic images. Each functional takes the same structure, which r²SCAN+rVV10 in our DFT code relaxed, mostly from a learned potential's proposal. Each element's binding energies are tied to one measured line, so the functionals' agreement on their size shows little, and it's their changes between members that test them. The runs have a frozen core, and on our test molecules r²SCAN's 2p shifts of Al, Si, P and S were on average 6 to 7% larger than all-electron PySCF's, by up to 0.6 eV, and some metals' were off by as large a share or more. A small shift whose initial- and final-state parts nearly cancel can be off by a larger one. A member with unlike atoms of an element gives the sort that its note names. Unless the quantity names an element, that atom can be of another element from one member to the next, as the one that binds comes first. Outside metals each face has its own zero, its vacuum level, so a change of binding energy between faces includes that of their potentials, and spectra wouldn't show it as it stands. Members can differ in their site and coverage, and their own records have the known errors."], "members": [{"member": "SiHMe3", "note": "1s of C in SiHMe3, bonded to 3 H and Si; its sort is unchecked against measurements", "r²SCAN": 290.32, "HSE06": 290.36, "PBEsol": 290.32}, {"member": "SiMe3Cl", "note": "1s of C in SiMe3Cl, bonded to 3 H and Si; its sort is unchecked against measurements", "r²SCAN": 290.31, "HSE06": 290.36, "PBEsol": 290.31}, {"member": "SiMe3(NMe2)", "note": "1s of C in SiMe3(NMe2), bonded to 3 H and Si; its sort is unchecked against measurements", "r²SCAN": 290.67, "HSE06": 290.72, "PBEsol": 290.65}], "agreement": {"margin": 0.1, "all methods": {"on_each_member's_sign": {"agree": 3, "disagree": 0}, "on_each_pair's_order": {"agree": 2, "disagree": 0, "too_close_to_tell": 1}}, "HSE06 against r²SCAN": {"on_each_member's_sign": {"agree": 3, "disagree": 0}, "on_each_pair's_order": {"agree": 2, "disagree": 0, "too_close_to_tell": 1}, "mean_difference": 0.0467, "mean_absolute_difference_as_percent_of_the_mean_size": 0.0, "mean_absolute_difference_in_changes_between_members_as_percent_of_their_mean_size": 2.8}, "PBEsol against r²SCAN": {"on_each_member's_sign": {"agree": 3, "disagree": 0}, "on_each_pair's_order": {"agree": 2, "disagree": 0, "too_close_to_tell": 1}, "mean_difference": -0.00667, "mean_absolute_difference_as_percent_of_the_mean_size": 0.0, "mean_absolute_difference_in_changes_between_members_as_percent_of_their_mean_size": 5.6}}}, {"quantity": "shift from the substrate's own line, of a surface atom that the species has changed, in eV", "methods_and_checks": ["Plane-wave PAW DFT in VASP 6.6.1, as the difference of total energies with and without a core hole, corrected on a surface for the hole's periodic images. Each functional takes the same structure, which r²SCAN+rVV10 in our DFT code relaxed, mostly from a learned potential's proposal. Each element's binding energies are tied to one measured line, so the functionals' agreement on their size shows little, and it's their changes between members that test them. The runs have a frozen core, and on our test molecules r²SCAN's 2p shifts of Al, Si, P and S were on average 6 to 7% larger than all-electron PySCF's, by up to 0.6 eV, and some metals' were off by as large a share or more. A small shift whose initial- and final-state parts nearly cancel can be off by a larger one. A member with unlike atoms of an element gives the sort that its note names. Unless the quantity names an element, that atom can be of another element from one member to the next, as the one that binds comes first. Outside metals each face has its own zero, its vacuum level, so a change of binding energy between faces includes that of their potentials, and spectra wouldn't show it as it stands. Members can differ in their site and coverage, and their own records have the known errors."], "members": [{"member": "SiHMe3", "note": "2p3/2 of surface Al bonded to F, H and 4 O; its sort is unchecked against measurements", "r²SCAN": 0.49, "HSE06": 0.47, "PBEsol": 0.4}, {"member": "SiMe3Cl", "note": "2p3/2 of surface Al bonded to F and 4 O, and to Cl of the species; its sort is unchecked against measurements", "r²SCAN": 0.69, "HSE06": 0.67, "PBEsol": 0.6}, {"member": "SiMe3(NMe2)", "note": "2p3/2 of surface Al bonded to F and 3 O, and to N of the species; its sort is unchecked against measurements", "r²SCAN": 0.54, "HSE06": 0.53, "PBEsol": 0.47}], "agreement": {"margin": 0.1, "all methods": {"on_each_member's_sign": {"agree": 3, "disagree": 0}, "on_each_pair's_order": {"agree": 2, "disagree": 0, "too_close_to_tell": 1}}, "HSE06 against r²SCAN": {"on_each_member's_sign": {"agree": 3, "disagree": 0}, "on_each_pair's_order": {"agree": 2, "disagree": 0, "too_close_to_tell": 1}, "mean_difference": -0.0167, "mean_absolute_difference_as_percent_of_the_mean_size": 2.9, "mean_absolute_difference_in_changes_between_members_as_percent_of_their_mean_size": 5.0}, "PBEsol against r²SCAN": {"on_each_member's_sign": {"agree": 3, "disagree": 0}, "on_each_pair's_order": {"agree": 2, "disagree": 0, "too_close_to_tell": 1}, "mean_difference": -0.0833, "mean_absolute_difference_as_percent_of_the_mean_size": 14.5, "mean_absolute_difference_in_changes_between_members_as_percent_of_their_mean_size": 10.0}}}]}